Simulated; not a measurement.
{"formula": "Tl2SrZnF6", "space_group": "C2/m", "property": "relaxed structure and formation energy", "method": {"name": "r²SCAN", "program": "our DFT code", "known_error": "On oxides and halides in our tests, it missed measured formation enthalpies by 0.07 eV per atom and volumes by 1% on average. Its competing phases and elements may have used any of our builds. Put on one zero, their energies agreed within 0.13 meV per atom in nine of ten, but about one magnetic run in fifty ended in another state."}, "notes": ["A learned potential took the relaxation's first steps, and DFT finished it. No distortion of lower symmetry was looked for, except any that an order of spins or orbitals brings, so the crystal may be unstable against one.", "The values with spin–orbit coupling rest on a further run, with no atom moved. All the others leave it out. In our tests on six compounds, our DFT code and VASP differed by 0.01 eV per atom on average in the coupling's effect on the formation energy.", "The hull is built from a list of measured and predicted phases of these elements, in the same method. Most of those were relaxed by a learned potential and then loosely by DFT, which in a few left the potential's cell as it was.", "Without spin–orbit coupling, which lowers free atoms of Tl, Pb, Bi and Po, the cohesive energy is too high.", "A label such as F1 counts that element's sites, in the structure's order.", "Through its 9 F, Tl shares faces with 1 Tl, 1 Sr and 2 Zn, edges with 4 Tl, 3 Sr and 1 Zn, and corners with 6 Tl and 1 Zn. Through its 6 F, Sr shares faces with 2 Tl, edges with 6 Tl, and corners with 6 Zn. Through its 6 F, Zn shares faces with 4 Tl, edges with 2 Tl, and corners with 2 Tl and 6 Sr.", "Our list of phases has no other structure of this formula, so none was compared.", "Without spin–orbit coupling, the gap in r²SCAN of a halide of Tl or Pb is typically about 10% too narrow.", "With spin–orbit coupling a gap in r²SCAN is usually too narrow, so it needn't be nearer the real one than the gap without."], "values": {"formation_energy_eV_per_atom": -2.777, "energy_above_hull_meV_per_atom": 49, "cohesive_energy_eV_per_atom": 4.05, "band_gap_eV": 4.53, "gap_is_direct": true, "least_direct_gap_eV": 4.53, "density_g_per_cm3": 6.67, "volume_Å3_per_atom": 16.81, "magnetic_order": "none", "formation_energy_with_spin_orbit_eV_per_atom": -2.738, "band_gap_with_spin_orbit_eV": 4.32, "least_direct_gap_with_spin_orbit_eV": 4.32, "dimensions_of_bonding": 3, "is_polar": false, "nearest_neighbours_Å": {"Zn–F": 2.03, "Sr–F": 2.38, "Tl–F": 2.77}, "neighbours": {"Tl": "9 F at 2.77 to 3.20 Å [1 more F at 3.39 Å]", "Sr": "6 F (2 at 2.38 and 4 at 2.39 Å) [SrF₆ octahedron, angles 83 to 97°]", "Zn": "6 F (2 at 2.03 and 4 at 2.04 Å) [ZnF₆ octahedron]", "F1": "1 Zn at 2.03 Å, 1 Sr at 2.38 Å and 3 Tl (1 at 2.97 and 2 at 3.07 Å)", "F2": "1 Zn at 2.04 Å, 1 Sr at 2.39 Å and 3 Tl (1 at 2.77, 1 at 2.90 and 1 at 3.20 Å)"}, "shortest_distances_of_other_pairs_Å": {"Tl–Zn": 3.69, "Tl–Sr": 3.79}, "lowest_mixture_of_other_formulas": [{"formula": "Tl2ZnF4", "space_group": "I4/mmm", "share_of_atoms": 0.7, "formation_energy_eV_per_atom": -2.221, "structure_is_from": "OQMD"}, {"formula": "SrF2", "space_group": "Fm-3m", "share_of_atoms": 0.3, "formation_energy_eV_per_atom": -4.24, "structure_is_from": "the Materials Project"}], "energy_above_that_mixture_meV_per_atom": 49}, "structure": {"cell": {"a": 10.567, "b": 6.084, "c": 6.335, "beta": 124.36}, "sites": [["Tl", "4i", 0.2394, 0, 0.7249], ["Sr", "2a", 0, 0, 0], ["Zn", "2d", 0, 0.5, 0.5], ["F", "4i", 0.2722, 0, 0.2227], ["F", "8j", 0.0357, 0.2613, 0.3117]], "relaxed_in": "r²SCAN", "before_relaxation": {"source": "a calculated one from the Alexandria database", "space_group": "C2/m", "cell": {"a": 10.794, "b": 6.244, "c": 6.38, "beta": 124.86}, "sites": [["Tl", "4i", 0.2437, 0, 0.7325], ["Sr", "2a", 0, 0, 0], ["Zn", "2d", 0, 0.5, 0.5], ["F", "4i", 0.2704, 0, 0.211], ["F", "8j", 0.0365, 0.2639, 0.3086]]}}, "notes_on_the_results": {"notes": ["The formation energy is relative to hcp Tl, fcc Sr (ferromagnetic in r²SCAN, unlike the real metal; the moments lower that metal by about 8 meV per Sr atom), hcp Zn and F₂ molecules.", "No moments survive from a start with parallel spins.", "The band gap is direct, at the zone-boundary point k = (1, 0, 0). Here k is in the reciprocal axes of the conventional cell."]}, "run_times": {"relaxation_and_ground_state": ["The learned potential PET-MAD, first guess at the structure, which DFT may not use (10 atoms): 7 s on 4 vCPUs (AMD EPYC).", "Our DFT code, r²SCAN single point, 3 runs (10 atoms): from 9 s (45 k-points) to 17 s (6×6×6 k-mesh) on 4 vCPUs (Intel Xeon), summing to 38 s.", "Our DFT code, r²SCAN relaxation (10 atoms, 60 k-points, 5 steps): 16 s on 4 vCPUs (Intel Xeon).", "Our DFT code, r²SCAN single point with band energies, 2 runs (10 atoms, 60 k-points): 11 s (bands at 29 k-points) and 19 s (bands at 116 k-points) on 4 vCPUs (Intel Xeon).", "Our DFT code, r²SCAN+SOC single point with band energies, 2 runs (10 atoms, 45 k-points): 9 s (bands at 12 k-points) and 16 s (with a search for the band edges over many further k-points) on 16 vCPUs (Intel Xeon).", "Together these used 13 vCPU-minutes."]}}